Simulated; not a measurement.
{"material": "GaAs/MgS on Ge(110)", "family": "junctions between semiconductors of different families", "design": {"substrate": "Ge", "face": "110", "first": "GaAs", "second": "MgS"}, "junction": "GaAs/MgS on Ge(110)", "substrate": "Ge", "face": "110", "method": "VASP. Each layer is strained to the substrate's lattice and relaxed in r²SCAN+rVV10. Its band edges are HSE06's, plus the shift that spin–orbit coupling gives the valence edge in r²SCAN. A superlattice of the two, relaxed in r²SCAN, lines them up. An alloy's conduction edge is the centre of its lowest unfolded valley.", "check_against_measurements": {"summary": "Against 14 measured junctions between families, the barrier for holes missed by 0.38 eV on average and by up to 0.75. Ten have germanium or its tin alloy as one side, six of them from one laboratory, and all ten steps came out too large in size. Only two join a III–V to a II–VI, and both came out about 0.2 eV too small. The other two, with silicon and copper chloride, came out 0.6 eV too small, and silicon-rich layers were left out of these rules after that was seen. Ten were measured on (001), where the offset depends on the interface's make-up, and all were calculated on (110). Barriers for electrons missed by 0.34 on average, their changes were no better than predicting none, and the gaps weren't scored.", "properties": {"barrier for holes": {"bar": "missed, with values 0.38 eV off on average against a bar of 0.34, though its error in a change is 0.17 where predicting no change has 0.49", "least_change_taken_as_resolved": "0.65 eV"}}, "failed": {"barrier for electrons": "an error in a change of 0.34 eV, against a bar of 0.17 and 0.33 for predicting no change"}}, "limits": "The atoms are at rest and the interfaces abrupt. Each layer is taken as coherent and uniform, whether or not it could be grown so. This method's gaps are mostly too small, by up to about 0.3 eV in cubic III–V compounds, 0.5 in cubic II–VI ones and 0.9 in ZnO, so it can close a narrow gap that is really open. Real interfaces between families mix and dope each other, which is left out.", "definition": "A barrier is the step in energy that a carrier meets in passing from the first layer into the second, as the mean of the superlattice's two interfaces. For electrons it is the second layer's conduction edge less the first's, and for holes the first layer's valence edge less the second's.", "barriers_eV": {"HSE06": {"electrons": 0.539, "holes": 2.603}, "HSE06 with spin–orbit coupling": {"electrons": 0.539, "holes": 2.689}}, "alignment_as_calculated": "of type I, with both carriers in the first layer, though its smaller barrier is near enough to zero for the method's error to change the type", "first_layer": {"material": "GaAs", "cell": "four atoms", "unstrained_a_by_Vegards_law_A": 5.651, "mean_strain_in_plane_percent": -0.02, "strain_along_growth_axis_percent": 0.01, "mean_tensile_stress_in_plane_GPa": -0.1, "mean_bond_lengths_A": {"Ga–As": 2.447}, "band_gap_eV": {"HSE06": 1.414, "HSE06 with spin–orbit coupling": 1.306}, "HSE06_valleys_above_conduction_edge_eV": {"Γ": [0.0], "L": [0.35, 0.35, 0.35, 0.35], "Δ": [0.62, 0.62, 0.62], "X": [0.65, 0.65, 0.65]}, "r2SCAN_splitting_of_top_two_valence_bands_eV": 0.001, "structure_before_relaxing": {"cell_A": [[3.995, 0.0, 0.0], [0.0, 5.65, 0.0], [0.0, 0.0, 3.996]], "symbols": ["Ga", "As", "Ga", "As"], "positions_A": [[0.0, 0.0, 0.999], [0.0, 1.412, 2.997], [1.998, 2.825, 2.997], [1.998, 4.238, 0.999]]}, "structure_after_relaxing": {"cell_A": [[3.995, 0.0, 0.0], [0.0, 5.65, 0.0], [0.0, 0.0, 3.996]], "symbols": ["Ga", "As", "Ga", "As"], "positions_A": [[0.0, 0.0, 0.999], [0.0, 1.412, 2.997], [1.998, 2.825, 2.997], [1.998, 4.238, 0.999]]}}, "second_layer": {"material": "MgS", "cell": "four atoms", "unstrained_a_by_Vegards_law_A": 5.647, "mean_strain_in_plane_percent": 0.05, "strain_along_growth_axis_percent": -0.14, "mean_tensile_stress_in_plane_GPa": -0.1, "mean_bond_lengths_A": {"Mg–S": 2.445}, "band_gap_eV": {"HSE06": 4.556, "HSE06 with spin–orbit coupling": 4.534}, "HSE06_valleys_above_conduction_edge_eV": {"Γ": [0.0], "X": [0.29, 0.29, 0.29], "Δ": [0.49, 0.49, 0.49], "L": [1.71, 1.71, 1.72, 1.72]}, "r2SCAN_splitting_of_top_two_valence_bands_eV": 0.008, "structure_before_relaxing": {"cell_A": [[3.995, 0.0, 0.0], [0.0, 5.65, 0.0], [0.0, 0.0, 3.992]], "symbols": ["Mg", "S", "Mg", "S"], "positions_A": [[0.0, 0.0, 0.998], [0.0, 1.412, 2.994], [1.998, 2.825, 2.994], [1.998, 4.238, 0.998]]}, "structure_after_relaxing": {"cell_A": [[3.995, 0.0, 0.0], [0.0, 5.65, 0.0], [0.0, 0.0, 3.988]], "symbols": ["Mg", "S", "Mg", "S"], "positions_A": [[-0.0, -0.001, 0.997], [0.0, 1.413, 2.991], [1.998, 2.824, 2.991], [1.998, 4.238, 0.997]]}}, "superlattice_before_relaxing": {"cell_A": [[3.995, 0.0, 0.0], [0.0, 5.65, 0.0], [0.0, 0.0, 31.935]], "symbols": ["Ga", "As", "Ga", "As", "Ga", "As", "Ga", "As", "Ga", "As", "Ga", "As", "Ga", "As", "Ga", "As", "Mg", "S", "Mg", "S", "Mg", "S", "Mg", "S", "Mg", "S", "Mg", "S", "Mg", "S", "Mg", "S"], "positions_A": [[3.995, 0.0, 0.999], [3.995, 1.412, 2.997], [1.998, 2.825, 2.997], [1.998, 4.238, 0.999], [3.995, 0.0, 4.995], [3.995, 1.412, 6.993], [1.998, 2.825, 6.993], [1.998, 4.238, 4.995], [3.995, 0.0, 8.992], [3.995, 1.412, 10.99], [1.998, 2.825, 10.99], [1.998, 4.238, 8.992], [3.995, 0.0, 12.988], [3.995, 1.412, 14.986], [1.998, 2.825, 14.986], [1.998, 4.238, 12.988], [3.995, 5.649, 16.982], [3.995, 1.413, 18.976], [1.998, 2.824, 18.976], [1.998, 4.238, 16.982], [3.995, 5.649, 20.97], [3.995, 1.413, 22.963], [1.998, 2.824, 22.963], [1.998, 4.238, 20.97], [3.995, 5.649, 24.957], [3.995, 1.413, 26.951], [1.998, 2.824, 26.951], [1.998, 4.238, 24.957], [3.995, 5.649, 28.945], [3.995, 1.413, 30.939], [1.998, 2.824, 30.939], [1.998, 4.238, 28.945]]}, "superlattice_after_relaxing": {"cell_A": [[3.995, 0.0, 0.0], [0.0, 5.65, 0.0], [0.0, 0.0, 31.935]], "symbols": ["Ga", "As", "Ga", "As", "Ga", "As", "Ga", "As", "Ga", "As", "Ga", "As", "Ga", "As", "Ga", "As", "Mg", "S", "Mg", "S", "Mg", "S", "Mg", "S", "Mg", "S", "Mg", "S", "Mg", "S", "Mg", "S"], "positions_A": [[3.995, 0.061, 1.069], [3.995, 1.582, 2.981], [1.998, 3.0, 3.003], [1.998, 4.336, 0.972], [3.995, 0.157, 4.98], [3.995, 1.568, 6.984], [1.998, 2.98, 7.006], [1.998, 4.394, 5.009], [3.995, 0.156, 8.984], [3.995, 1.568, 10.98], [1.998, 2.982, 11.005], [1.998, 4.394, 9.004], [3.995, 0.175, 12.986], [3.995, 1.512, 15.015], [1.998, 2.886, 14.918], [1.998, 4.406, 13.005], [3.995, 5.534, 17.012], [3.995, 1.268, 19.021], [1.998, 2.664, 18.967], [1.998, 4.109, 16.975], [3.995, 5.499, 20.996], [3.995, 1.274, 22.977], [1.998, 2.682, 22.952], [1.998, 4.092, 20.956], [3.995, 5.507, 24.965], [3.995, 1.266, 26.962], [1.998, 2.674, 26.922], [1.998, 4.099, 24.94], [3.995, 5.49, 28.952], [3.995, 1.283, 30.946], [1.998, 2.71, 30.908], [1.998, 4.092, 28.898]]}, "run_times": ["r²SCAN+rVV10 relaxation of a strained layer in VASP, 2 runs (4 atoms): 58 to 59 s each on 16 vCPUs (AMD EPYC, Intel Xeon).", "r²SCAN and HSE06 levels of a strained layer in VASP, 2 runs (4 atoms): 86 to 190 s each on 16 vCPUs (AMD EPYC).", "r²SCAN levels of a strained layer, without and with spin–orbit coupling, in VASP, 2 runs (4 atoms): 33 to 41 s each on 16 vCPUs (Intel Xeon).", "r²SCAN relaxation of the superlattice in VASP (32 atoms): 1,192 s on 16 vCPUs (Intel Xeon)."]}